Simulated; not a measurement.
{"material": "amorphous SiO₂/largely crystalline HfO₂ with an oxide layer of 75% Ta and 25% Zr", "family": "dipole layers between amorphous silica and largely crystalline hafnia", "design": {"dopant": "Zr", "codopant": "Ta", "share": 75}, "added_cations_1e14_per_cm2": {"Ta": 5.44, "Zr": 1.81}, "method": "Learned potentials made this structure. NEP89 quenched the two films, and PET-MAD relaxed them, and then, with every mass set to 25 u, melted the middle of the stack at 5000 K, held it at 3200 K for 4.5 ps, cooled it to 1400 K in 9 ps and then to 100 K, and relaxed it. r²SCAN at 500 eV (PAW, Γ point, dipole correction) then relaxed it for up to 12 steps, towards 0.12 eV/Å. Atoms tagged 0 stayed where the potentials put them, and those tagged 2 moved as one body. The undoped stacks' and crystalline oxides' values were calculated beforehand in the DFT code, with the same PAW files. A threshold shift is the vacuum step of a blank, which is the same stack with a layer of HfO₂, less this stack's.", "check_against_measurements": "This method missed its check: for six elements, differences between mean shifts were 0.32 V off, where 0.25 was allowed and predicting no change gives 0.44. That supports a large change's direction, and not its size. The other quantities are unchecked. No measured shift was compared for Zr.", "limits": "There is no silicon channel, gate metal or fixed charge, and the layer was put at the interface by hand. The potentials have no explicit long-range electrostatics. PET-MAD's energies favour large dipoles more than r²SCAN's do, so it probably exaggerates differences between layers. The slab's free faces can set its gap. The melt's height is fixed by an assumed volume for each oxide, which the added thickness mostly repeats.", "note": "This is one small glass. Its step scatters from glass to glass by 0.6 to 1.2 V, depending on the layer, so only the mean of many is a prediction. A state's shares are as the DFT code divides it among the atoms, and another division would give other shares.", "zero_of_the_shifts": "The blank only adds HfO₂ to HfO₂, which should shift nothing, yet its vacuum step lies 0.26 ± 0.05 V from that of the stack with no layer, for an unknown cause. So the zero of these shifts is unsure by about that much, and those from the blank were mostly more negative than the measured ones. This layer's mean shift is negative from the blank and positive from the stack with no layer, so the calculation doesn't show which way it moves a threshold.", "threshold_shift_of_all_cells_V": {"mean": -0.092, "standard_error": 0.071, "cells": 126, "mean_from_the_stack_with_no_layer": 0.18}, "r2SCAN": {"vacuum_step_hafnia_less_silica_eV": -2.536, "slab_gap_eV": 3.691, "highest_filled_state_shares": {"Si": 0.02, "O": 0.96, "Hf": 0.0, "Zr": 0.0, "Ta": 0.01}, "lowest_empty_state_shares": {"Si": 0.0, "O": 0.39, "Hf": 0.57, "Zr": 0.0, "Ta": 0.03}, "threshold_shift_V": 0.619, "largest_force_left_eV_per_angstrom": 0.055, "dopants": {"Ta": {"effective_coordination_number": 4.89, "oxygen_bond_angstrom": 1.94, "share_of_its_oxygens_on_Si": 0.3, "share_of_its_oxygens_on_Hf": 0.6}, "Zr": {"effective_coordination_number": 5.07, "oxygen_bond_angstrom": 2.073, "share_of_its_oxygens_on_Si": 0.2, "share_of_its_oxygens_on_Hf": 0.6}}, "Si_O_Si_bridges": 42, "oxygens_on_one_Si": 12, "O_O_bonds": 0}, "structure_from_the_learned_potentials": {"cell_angstrom": [10.5, 10.5, 29.0], "elements": "Si Si O O Si O Si O O O O O Si O O O Si O O O O Si O O Si O O O O O Si O O O O O O Si O O Si O O O Si O O O O O O Si O Si O O O Si O Si Si O Si Si Si Si Si O Si O Si O O O O Hf O Hf O O Hf O O Hf Hf Hf O Hf Hf O Hf O O O O O O O O Hf Hf O O O Hf Hf O Hf O O O O O Hf O O Hf Hf O O O Hf O O O O O Hf O O O Hf Hf O O O O Hf Hf Hf O O O O O Zr O O O Ta O O O O Ta O Ta O O O Zr Ta O O Ta O O O O Ta O", "tags": "111011001010100101001111001110011000111011100111001000000111101000000110222122221111121121111222212122212212221121122211112111211122212211212121111111111111111111111111111", "positions_angstrom": [[0.649, 10.436, 10.558], [0.169, 4.217, 11.192], [9.287, 7.8, 9.761], [8.092, 8.083, 7.489], [0.094, 2.265, 8.738], [10.059, 9.698, 11.472], [3.524, 4.917, 7.514], [3.116, 3.634, 6.57], [1.781, 9.577, 9.765], [4.098, 6.416, 5.022], [3.932, 3.362, 11.086], [0.769, 2.7, 5.593], [0.289, 1.296, 15.133], [2.774, 8.664, 5.992], [2.64, 6.227, 7.155], [7.586, 3.836, 10.584], [5.498, 5.743, 5.655], [0.064, 3.016, 10.145], [1.29, 6.825, 5.067], [4.812, 10.078, 5.586], [4.172, 8.61, 10.337], [3.156, 4.726, 10.65], [1.691, 4.682, 11.316], [3.817, 0.69, 10.442], [6.309, 0.128, 5.781], [5.06, 5.32, 7.161], [10.136, 5.486, 14.612], [2.406, 8.514, 12.192], [3.214, 4.64, 9.049], [6.863, 2.955, 7.224], [2.055, 2.389, 6.55], [5.2, 2.211, 8.96], [1.921, 1.262, 14.92], [10.346, 6.828, 7.408], [1.585, 2.335, 8.108], [8.13, 5.674, 8.502], [10.367, 0.357, 13.838], [7.504, 2.228, 10.867], [6.012, 1.883, 11.42], [6.619, 6.899, 5.599], [9.562, 4.007, 14.145], [10.424, 0.748, 9.317], [5.829, 5.578, 14.694], [3.594, 10.123, 8.022], [2.75, 7.057, 5.762], [9.761, 5.335, 10.487], [7.56, 6.468, 11.049], [7.7, 1.553, 9.395], [6.418, 1.572, 5.021], [9.166, 7.465, 5.167], [8.562, 1.502, 11.824], [3.431, 10.082, 6.415], [10.021, 4.987, 5.656], [7.791, 7.989, 5.881], [2.642, 0.963, 6.051], [6.151, 4.342, 5.047], [6.517, 0.387, 7.366], [3.729, 7.708, 11.647], [9.649, 7.262, 12.538], [3.369, 9.856, 9.617], [4.678, 2.048, 10.495], [9.66, 3.036, 7.577], [8.17, 5.267, 10.129], [9.029, 7.041, 8.328], [10.364, 6.546, 5.797], [6.956, 3.012, 5.591], [6.589, 1.735, 8.251], [8.534, 3.008, 5.194], [9.867, 3.431, 6.002], [10.082, 3.814, 12.62], [8.639, 7.719, 11.286], [7.341, 9.453, 5.328], [5.941, 7.385, 23.972], [8.333, 9.134, 21.965], [3.133, 0.384, 23.92], [5.386, 4.101, 18.473], [5.612, 2.134, 22.161], [9.75, 0.38, 22.45], [5.94, 0.385, 23.973], [3.084, 9.135, 21.963], [10.366, 7.391, 18.307], [4.366, 3.849, 16.602], [3.994, 5.671, 18.354], [3.035, 2.013, 19.856], [7.877, 8.879, 16.291], [7.085, 9.134, 23.55], [4.132, 7.418, 20.287], [8.379, 2.212, 19.868], [4.499, 7.384, 22.446], [7.007, 3.656, 19.835], [0.362, 0.388, 18.426], [1.161, 8.99, 18.412], [6.647, 7.41, 16.708], [5.612, 5.634, 22.16], [3.083, 2.135, 21.963], [0.691, 0.381, 23.976], [3.083, 5.637, 21.964], [6.87, 3.647, 17.168], [8.381, 3.885, 23.924], [8.124, 5.432, 19.827], [1.837, 5.631, 23.551], [5.94, 3.885, 23.974], [0.362, 9.133, 22.163], [1.254, 5.903, 18.421], [7.086, 5.633, 23.551], [1.836, 2.132, 23.551], [9.728, 7.534, 16.384], [7.086, 2.133, 23.551], [0.691, 3.882, 23.979], [3.132, 3.884, 23.919], [7.057, 0.722, 19.462], [1.428, 3.616, 16.882], [8.333, 2.135, 21.966], [5.102, 7.372, 18.135], [7.976, 3.864, 14.297], [3.133, 7.384, 23.922], [9.749, 7.382, 22.451], [4.5, 3.885, 22.446], [4.271, 0.311, 20.302], [6.681, 10.453, 16.734], [3.768, 10.212, 13.818], [2.753, 5.709, 19.892], [0.361, 5.632, 22.164], [9.095, 7.404, 20.036], [9.531, 3.943, 20.384], [1.63, 7.471, 20.314], [0.36, 2.132, 22.166], [5.315, 0.15, 18.353], [4.173, 3.91, 20.318], [1.736, 0.254, 20.166], [0.693, 7.382, 23.976], [1.838, 9.131, 23.55], [9.749, 3.882, 22.452], [1.15, 8.484, 14.387], [8.382, 7.384, 23.925], [8.382, 0.383, 23.923], [4.585, 2.127, 18.5], [8.017, 9.383, 19.852], [4.5, 0.386, 22.448], [5.468, 0.282, 14.899], [5.611, 9.135, 22.16], [9.518, 0.369, 20.25], [8.333, 5.636, 21.966], [9.866, 2.33, 18.454], [1.711, 3.746, 19.713], [6.246, 3.742, 15.332], [9.012, 9.27, 18.126], [6.312, 8.836, 19.038], [4.248, 0.473, 16.557], [0.42, 4.046, 18.313], [6.41, 5.972, 18.992], [8.809, 8.825, 14.445], [3.695, 6.17, 11.123], [4.583, 7.554, 13.029], [1.999, 10.006, 13.328], [10.188, 2.78, 15.012], [10.132, 7.416, 14.39], [1.577, 0.6, 11.817], [6.276, 8.86, 14.714], [3.849, 9.097, 18.405], [3.225, 2.245, 16.415], [2.655, 9.033, 19.922], [7.33, 0.564, 13.982], [2.09, 1.463, 18.066], [8.657, 10.385, 12.866], [5.04, 2.223, 14.746], [10.384, 0.516, 16.479], [9.366, 5.369, 18.222], [7.758, 8.965, 11.904], [5.226, 7.306, 14.802], [4.099, 7.454, 16.235]]}, "structure_after_r2SCAN": {"cell_angstrom": [10.5, 10.5, 29.0], "elements": "Si Si O O Si O Si O O O O O Si O O O Si O O O O Si O O Si O O O O O Si O O O O O O Si O O Si O O O Si O O O O O O Si O Si O O O Si O Si Si O Si Si Si Si Si O Si O Si O O O O Hf O Hf O O Hf O O Hf Hf Hf O Hf Hf O Hf O O O O O O O O Hf Hf O O O Hf Hf O Hf O O O O O Hf O O Hf Hf O O O Hf O O O O O Hf O O O Hf Hf O O O O Hf Hf Hf O O O O O Zr O O O Ta O O O O Ta O Ta O O O Zr Ta O O Ta O O O O Ta O", "tags": "111011001010100101001111001110011000111011100111001000000111101000000110222122221111121121111222212122212212221121122211112111211122212211212121111111111111111111111111111", "positions_angstrom": [[0.578, 10.42, 10.449], [0.153, 4.189, 11.155], [9.288, 7.794, 9.747], [8.092, 8.083, 7.489], [0.084, 2.257, 8.706], [10.023, 9.676, 11.404], [3.524, 4.917, 7.514], [3.116, 3.634, 6.57], [1.727, 9.579, 9.669], [4.098, 6.416, 5.022], [3.913, 3.349, 11.09], [0.769, 2.7, 5.593], [0.146, 1.316, 14.964], [2.774, 8.664, 5.992], [2.64, 6.227, 7.155], [7.5, 3.851, 10.576], [5.498, 5.743, 5.655], [0.053, 2.985, 10.122], [1.29, 6.825, 5.067], [4.812, 10.078, 5.586], [4.113, 8.603, 10.267], [3.134, 4.703, 10.626], [1.665, 4.682, 11.271], [3.777, 0.681, 10.436], [6.309, 0.128, 5.781], [5.06, 5.32, 7.161], [10.037, 5.472, 14.542], [2.269, 8.477, 12.053], [3.206, 4.599, 9.034], [6.863, 2.955, 7.224], [2.055, 2.389, 6.55], [5.192, 2.2, 8.956], [1.768, 1.348, 14.757], [10.346, 6.828, 7.408], [1.585, 2.335, 8.108], [8.13, 5.674, 8.502], [10.291, 0.368, 13.671], [7.459, 2.247, 10.847], [5.98, 1.852, 11.404], [6.619, 6.899, 5.599], [9.455, 4.016, 14.034], [10.351, 0.731, 9.224], [5.68, 5.566, 14.451], [3.594, 10.123, 8.022], [2.75, 7.057, 5.762], [9.703, 5.302, 10.509], [7.488, 6.481, 10.988], [7.694, 1.564, 9.392], [6.418, 1.572, 5.021], [9.166, 7.465, 5.167], [8.541, 1.546, 11.792], [3.431, 10.082, 6.415], [10.021, 4.987, 5.656], [7.791, 7.989, 5.881], [2.642, 0.963, 6.051], [6.151, 4.342, 5.047], [6.517, 0.387, 7.366], [3.63, 7.704, 11.543], [9.543, 7.256, 12.466], [3.319, 9.866, 9.585], [4.646, 2.033, 10.478], [9.66, 3.036, 7.577], [8.123, 5.261, 10.112], [9.029, 7.041, 8.328], [10.364, 6.546, 5.797], [6.956, 3.012, 5.591], [6.589, 1.735, 8.251], [8.534, 3.008, 5.194], [9.867, 3.431, 6.002], [10.119, 3.75, 12.591], [8.557, 7.729, 11.216], [7.341, 9.453, 5.328], [5.655, 7.403, 23.686], [8.047, 9.152, 21.678], [2.847, 0.402, 23.633], [5.176, 4.115, 18.189], [5.326, 2.152, 21.875], [9.464, 0.399, 22.164], [5.654, 0.403, 23.686], [2.798, 9.153, 21.676], [10.197, 7.411, 18.145], [4.216, 3.891, 16.322], [3.765, 5.685, 18.081], [2.789, 2.036, 19.57], [7.706, 8.906, 16.061], [6.798, 9.152, 23.263], [3.866, 7.436, 20.004], [8.126, 2.243, 19.569], [4.213, 7.402, 22.159], [6.758, 3.683, 19.582], [0.126, 0.412, 18.19], [0.966, 9.039, 18.138], [6.456, 7.415, 16.452], [5.326, 5.652, 21.874], [2.797, 2.153, 21.677], [0.405, 0.399, 23.689], [2.797, 5.656, 21.677], [6.7, 3.614, 16.932], [8.095, 3.903, 23.638], [7.893, 5.45, 19.544], [1.55, 5.649, 23.264], [5.654, 3.903, 23.688], [0.075, 9.151, 21.876], [1.048, 5.899, 18.123], [6.8, 5.652, 23.264], [1.55, 2.15, 23.264], [9.527, 7.548, 16.232], [6.799, 2.151, 23.264], [0.405, 3.9, 23.692], [2.846, 3.902, 23.632], [6.807, 0.744, 19.208], [1.274, 3.649, 16.617], [8.047, 2.153, 21.68], [4.873, 7.386, 17.888], [7.859, 3.931, 14.061], [2.847, 7.403, 23.635], [9.462, 7.4, 22.164], [4.214, 3.903, 22.16], [4.006, 0.321, 20.02], [6.501, 10.47, 16.53], [3.61, 10.23, 13.65], [2.514, 5.706, 19.596], [0.075, 5.65, 21.877], [8.872, 7.419, 19.814], [9.272, 3.953, 20.107], [1.354, 7.486, 19.984], [0.074, 2.15, 21.879], [5.091, 0.172, 18.085], [3.907, 3.935, 20.032], [1.48, 0.28, 19.914], [0.406, 7.4, 23.689], [1.551, 9.149, 23.263], [9.463, 3.9, 22.165], [1.04, 8.483, 14.277], [8.096, 7.402, 23.638], [8.096, 0.401, 23.636], [4.349, 2.155, 18.23], [7.771, 9.419, 19.586], [4.214, 0.404, 22.161], [5.332, 0.295, 14.674], [5.325, 9.153, 21.873], [9.261, 0.412, 19.99], [8.047, 5.654, 21.679], [9.636, 2.348, 18.17], [1.451, 3.754, 19.441], [6.122, 3.735, 15.069], [8.818, 9.301, 17.913], [6.082, 8.846, 18.777], [4.074, 0.494, 16.304], [0.205, 4.053, 18.004], [6.19, 5.984, 18.702], [8.724, 8.855, 14.288], [3.665, 6.156, 11.069], [4.476, 7.622, 12.92], [1.853, 9.987, 13.159], [9.942, 2.756, 14.949], [10.036, 7.407, 14.294], [1.503, 0.623, 11.675], [6.167, 8.889, 14.498], [3.622, 9.121, 18.132], [3.07, 2.282, 16.164], [2.411, 9.066, 19.622], [7.25, 0.59, 13.88], [1.87, 1.48, 17.806], [8.569, 10.39, 12.756], [4.894, 2.226, 14.5], [10.2, 0.473, 16.256], [9.158, 5.396, 17.972], [7.673, 9.005, 11.758], [5.134, 7.307, 14.66], [3.913, 7.469, 16.013]]}, "run_times": ["melt and quench of 2 cells with the learned potential PET-MAD, 64 runs (171 atoms): 2,105 to 7,622 s each on 4 vCPUs (AMD EPYC, Intel Xeon).", "r²SCAN relaxation, 127 runs (171 atoms): 131 to 678 s each on 16 vCPUs (AMD EPYC, Intel Xeon).", "HSE06 single point, 4 runs (171 atoms): 549 to 724 s each on 16 vCPUs (AMD EPYC)."]}